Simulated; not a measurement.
{"property": "cleavage", "host": "IrSi", "host_structure": "MnP-type", "plane": "(1 0 0)", "series": ["The cleavage of MnP-type IrSi", "The cleavage of MnP-type crystals on (1 0 0)"], "definition": "The work of separation is the energy to part the crystal at a cut, per unit area, and so is the sum of the two new faces' energies. The rigid one moves the two sides apart with no atom relaxed, and the traction is its slope with the opening. The cut is the one with the lowest relaxed work that was found in the plane's own cell, and the lowest work also counts any wider cell that was searched. Griffith's toughness is the stress intensity at which a sharp mode-I crack on this plane releases the lowest work, by anisotropic elasticity in plane strain. It is given as a range over the directions of the crack's front. It leaves out lattice trapping and plastic flow, so a ductile metal's real toughness is far higher. The z axis is the plane's normal, so a slab's upper face is (1 0 0).", "method": "r²SCAN in VASP 6.6.1 (a patched build), on 24 atoms that are 16.6 Å thick, in a cell of 3.25 × 6.27 Å, with about 12.5 Å of vacuum once they're apart. The learned potential PET-MAD ranked 8 cuts of the plane's own cell, and searched the lowest for other forms, in 132 relaxations from shakes and bursts of heat. It searched 3 doubled cells likewise, for reconstructions and stepped cuts, in 1098 more. r²SCAN then relaxed the starts that are listed, and every value and structure here is DFT's. No atom was added or removed, and a reconstruction of a longer period would be missed. Proposed forms in which a layer peels off were left out, since in a metastable crystal they begin another phase. So were clean faces on which the search's heat or hard shakes had put an atom on another element's site, or sunk one metal below another, which takes diffusion. The slab's middle, with 6 of its atoms, was held as in the crystal. The rest was relaxed on 24 k-points, and the energy is on 72 k-points, with Methfessel–Paxton smearing of 0.2 eV and, where its faces differ, a dipole correction. A relaxation had that only if the slab has a gap and its two vacuum levels differ by over 1 eV. The closed cell has the same points in the plane, and its cut was opened by lengthening its third vector, with fewer points along that as it opens, which can move the curve's tail by up to 3% of the work. All values are from plane waves to 600 eV and the PAW datasets Ir_sv_GW and Si. Stresses were corrected for the basis's Pulay stress. Moments, parallel on each face, were tried on any d elements among the atoms that lose bonds. A magnetic state is given if it's over 4 meV lower, so where moments are just setting in, a traction can be too high by a few per cent of the peak. PBEsol, RPBE and r²SCAN+rVV10 repeated the key energies, and the traction at r²SCAN's peak, as single points on its structures, strained to their own lattices, but for r²SCAN+rVV10, which is on r²SCAN's. The other functionals had the starting moments of r²SCAN's magnetic states, and tried no others. Bader's charges are from critic2. Neighbours are listed out to 2.93 Å, or to 1.22 times the nearest one's distance if that is more, and gaps are those on the k-mesh. There is no spin–orbit coupling, zero-point motion or temperature.", "known_errors": "The main method missed its check against published measurements, most of them taken from abstracts or at second hand: Griffith's toughness was off by 64% (1.3 MPa√m) at the median of 12 measured planes of metallic crystals, and too low in 9, as plastic flow adds to the real one, and the order was right in 60% of the pairs whose measurements differ by over 30%. The plane of lowest toughness was one that is seen to cleave most readily in 36 of 47 crystals. In a sample of planes, a finer k-mesh or a thicker slab moved the work by under 1%, but by 3% where a face reconstructs deeply. Single points in a second code, our DFT code, on the same structures gave most works within 2%, and all within about 4%. With dispersion a slab still attracts its images: twice the vacuum raised such functionals' works by up to 0.013 J/m², which is 3% of a layered crystal's. A harder search of the wider cells was then added wherever a wider form competes, except in metallic elements, but such a plane may have a still lower one. The traction is that of the cut of the lowest rigid work, and on the learned potential another cut's peak is over 10% lower in 4% of planes.", "rigid_work_of_separation_J_per_m2": {"r2SCAN": 5.73, "PBEsol": 5.85, "RPBE": 4.78, "r2SCAN+rVV10": 6.36}, "relaxed_work_of_separation_J_per_m2": {"r2SCAN": 5.53, "PBEsol": 5.72, "RPBE": 4.62, "r2SCAN+rVV10": 6.15}, "relaxed_work_of_separation_in_a_wider_cell_J_per_m2": {"r2SCAN": 5.23, "PBEsol": 5.45, "RPBE": 4.37, "r2SCAN+rVV10": 5.85}, "agreement_on_the_lowest_work": "The methods span 1.48 J/m², or 28% of their mean size.", "peak_traction_GPa": {"r2SCAN": 44.3, "PBEsol": 44.5, "RPBE": 38.9, "r2SCAN+rVV10": 45.7}, "agreement_on_the_traction": "The methods span 6.8 GPa, or 16% of their mean size.", "opening_at_the_peak_r2SCAN_ang": 0.54, "Griffith_toughness_r2SCAN_MPa_sqrt_m": [1.33, 1.41], "stiffness_along_the_normal_r2SCAN_GPa": 501, "cut": {"bonds_broken_in_the_cell": "2 Ir–Si of 2.44 Å, 4 Ir–Si of 2.55 Å, 2 Ir–Ir of 2.83 Å", "outermost_atoms": "1 Si on both faces", "gap_between_its_atomic_planes_ang": 0.76, "bonds_broken_per_nm2": 39.3, "rigid_work_per_broken_bond_r2SCAN_eV": 0.91}, "perfect_crystal_r2SCAN": {"space_group": "Pnma (62)", "conventional_cell_to_which_the_indices_refer": {"a_ang": 5.541, "b_ang": 3.25, "c_ang": 6.27}, "atoms": [{"element": "Si", "neighbours_ang": "2 Ir at 2.403, 2 Ir at 2.450, 2 Ir at 2.554, 2 Si at 2.704", "bader_charge_e": 1.32}, {"element": "Ir", "neighbours_ang": "2 Si at 2.403, 2 Si at 2.450, 2 Si at 2.554, 2 Ir at 2.826", "bader_charge_e": -1.32}]}, "rigid_opening_r2SCAN": {"columns": ["opening_ang", "energy_J_per_m2", "traction_GPa"], "rows": ["0 | 0.0 | 0.09", "0.15 | 0.201 | 24.5", "0.3 | 0.68 | 37.8", "0.45 | 1.297 | 43.4", "0.54 | 1.692 | 44.3", "0.6 | 1.957 | 43.9", "0.8 | 2.796 | 39.3", "1.05 | 3.675 | 30.8", "1.4 | 4.543 | 19.0", "1.9 | 5.193 | 8.25", "2.6 | 5.531 | 2.68", "3.6 | 5.678 | 0.66", "apart | 5.729 | –"]}, "starts_on_the_coarser_mesh_r2SCAN": [{"start": "the rigid cut", "cut": {"bonds_broken_in_the_cell": "2 Ir–Si of 2.45 Å, 4 Ir–Si of 2.55 Å, 2 Si–Si of 2.70 Å, 2 Ir–Ir of 2.83 Å", "outermost_atoms": "1 Ir on both faces", "shape": "it shares one atomic plane's atoms between the sides"}, "work_J_per_m2": 5.59}, {"start": "the rigid cut", "work_J_per_m2": 5.53, "ended": "as the one given"}, {"start": "the rigid cut", "cut": {"bonds_broken_in_the_cell": "2 Ir–Si of 2.40 Å, 1 Ir–Si of 2.44 Å, 1 Ir–Si of 2.45 Å, 2 Ir–Si of 2.55 Å, 2 Si–Si of 2.70 Å, 2 Ir–Ir of 2.83 Å", "outermost_atoms": "2 Ir on the upper face and 1 Si on the lower", "gap_between_its_atomic_planes_ang": 1.0}, "work_J_per_m2": 5.83}, {"start": "the potential's lowest", "cut": {"bonds_broken_in_the_cell": "2 Ir–Si of 2.40 Å, 1 Ir–Si of 2.44 Å, 1 Ir–Si of 2.45 Å, 2 Ir–Si of 2.55 Å, 2 Si–Si of 2.70 Å, 2 Ir–Ir of 2.83 Å", "outermost_atoms": "2 Ir on the upper face and 1 Si on the lower", "gap_between_its_atomic_planes_ang": 1.0}, "work_J_per_m2": 6.08}, {"start": "a trial of moments", "cut": {"bonds_broken_in_the_cell": "2 Ir–Si of 2.45 Å, 4 Ir–Si of 2.55 Å, 2 Si–Si of 2.70 Å, 2 Ir–Ir of 2.83 Å", "outermost_atoms": "1 Ir on both faces", "shape": "it shares one atomic plane's atoms between the sides"}, "work_J_per_m2": 5.56}, {"start": "a shake of the best", "work_J_per_m2": 5.53}, {"start": "the potential's lowest", "cells": 2, "cut": "another, which is stepped", "work_J_per_m2": 5.31}, {"start": "the potential's lowest", "cells": 2, "cut": "another, which is stepped", "work_J_per_m2": 5.23, "ended": "as the one given"}, {"start": "the potential's lowest", "cells": 2, "cut": "another, which is stepped", "work_J_per_m2": 5.3}], "relaxed_slab_r2SCAN": {"work_function_eV": 5.02, "outermost_atoms_of_either_face": [{"element": "Si", "depth_ang": 0.0, "moved_outwards_ang": -0.22, "moved_sideways_ang": 0.07, "neighbours_ang": "2 Ir at 2.354, 1 Ir at 2.370, 2 Si at 2.566", "bader_charge_e": 1.14}, {"element": "Ir", "depth_ang": 0.81, "moved_outwards_ang": -0.03, "moved_sideways_ang": 0.08, "neighbours_ang": "2 Si at 2.345, 1 Si at 2.370, 1 Si at 2.485, 1 Ir at 2.804", "bader_charge_e": -1.35}, {"element": "Ir", "depth_ang": 0.82, "moved_outwards_ang": -0.02, "moved_sideways_ang": 0.11, "neighbours_ang": "2 Si at 2.354, 2 Si at 2.519, 1 Si at 2.537, 1 Ir at 2.822", "bader_charge_e": -1.33}, {"element": "Si", "depth_ang": 1.79, "moved_outwards_ang": 0.0, "moved_sideways_ang": 0.0, "neighbours_ang": "2 Ir at 2.345, 1 Ir at 2.432, 1 Ir at 2.537, 2 Si at 2.566, 2 Ir at 2.571", "bader_charge_e": 1.46}], "structure": {"cell_ang": [[3.25, 0.0, 0.0], [0.0, 6.27, 0.0], [0.0, 0.0, 28.4]], "atoms_ang": ["Si -2.438 -2.673 6.467", "Ir -2.438 -4.901 7.277", "Ir -0.813 -1.181 7.287", "Si -0.813 -3.525 8.260", "Si -2.438 -0.383 9.039", "Ir -2.438 -4.419 10.039", "Ir -0.813 -1.855 10.028", "Si -0.813 -5.868 11.034", "Si -2.438 -2.735 11.806", "Ir -2.438 -4.983 12.788", "Ir -0.813 -1.288 12.805", "Si -0.813 -3.531 13.802", "Si -2.438 -0.396 14.561", "Ir -2.438 -4.423 15.559", "Ir -0.813 -1.847 15.575", "Si -0.813 -5.870 16.558", "Si -2.438 -2.732 17.329", "Ir -2.438 -4.990 18.336", "Ir -0.813 -1.284 18.324", "Si -0.813 -3.518 19.325", "Si -2.438 -0.390 20.104", "Ir -2.438 -4.317 21.076", "Ir -0.813 -1.766 21.087", "Si -0.813 -5.809 21.897"]}}, "slab_in_the_wider_cell_r2SCAN": {"cell": "6.50 × 7.06 Å at 63°", "sort": "a stepped cut, which shares the atoms otherwise between the sides", "work_function_eV": {"upper_face": 5.09, "lower_face": 4.66}, "outermost_atoms_of_the_upper_face": [{"element": "Si", "depth_ang": 0.0, "neighbours_ang": "1 Ir at 2.264, 2 Ir at 2.390, 1 Si at 2.630, 1 Ir at 2.641", "bader_charge_e": 1.17}, {"element": "Ir", "depth_ang": 0.63, "neighbours_ang": "1 Si at 2.339, 1 Si at 2.365, 1 Si at 2.394, 1 Si at 2.434, 1 Ir at 2.753, 2 Ir at 2.851, 1 Ir at 2.906", "bader_charge_e": -1.26}, {"element": "Ir", "depth_ang": 0.64, "neighbours_ang": "1 Si at 2.316, 2 Si at 2.387, 1 Ir at 2.694, 1 Si at 2.724, 1 Ir at 2.817, 1 Ir at 2.853, 1 Ir at 2.877", "bader_charge_e": -1.14}, {"element": "Ir", "depth_ang": 0.65, "neighbours_ang": "1 Si at 2.297, 1 Si at 2.385, 1 Si at 2.436, 1 Si at 2.641, 2 Ir at 2.845, 1 Ir at 2.877, 1 Ir at 2.890", "bader_charge_e": -1.08}, {"element": "Ir", "depth_ang": 0.69, "neighbours_ang": "1 Si at 2.264, 1 Si at 2.345, 1 Si at 2.426, 1 Ir at 2.694, 1 Si at 2.793, 1 Ir at 2.858, 1 Ir at 2.890, 1 Ir at 2.906", "bader_charge_e": -1.17}], "outermost_atoms_of_the_lower_face": [{"element": "Si", "depth_ang": 0.0, "neighbours_ang": "3 Ir at 2.352", "bader_charge_e": 0.95}, {"element": "Si", "depth_ang": 0.71, "neighbours_ang": "1 Ir at 2.296, 2 Ir at 2.350, 1 Si at 2.577, 1 Si at 2.609", "bader_charge_e": 1.28}, {"element": "Ir", "depth_ang": 1.49, "neighbours_ang": "3 Si at 2.352, 1 Si at 2.520, 2 Si at 2.571, 1 Ir at 2.872", "bader_charge_e": -1.54}, {"element": "Ir", "depth_ang": 1.51, "neighbours_ang": "2 Si at 2.350, 1 Si at 2.383, 1 Si at 2.397, 1 Si at 2.476, 1 Ir at 2.845", "bader_charge_e": -1.58}, {"element": "Ir", "depth_ang": 1.55, "neighbours_ang": "2 Si at 2.296, 1 Si at 2.454, 2 Si at 2.554, 1 Ir at 2.821", "bader_charge_e": -1.48}], "structure": {"cell_ang": [[6.501, 0.0, 0.0], [3.25, 6.27, 0.0], [0.0, 0.0, 29.1]], "atoms_ang": ["Si -0.812 -3.743 6.482", "Si 2.437 -3.508 11.800", "Si -2.432 -0.406 7.192", "Si 0.808 -0.405 7.192", "Ir -2.462 -4.464 7.990", "Ir 0.838 -4.466 7.991", "Ir -0.811 -1.918 7.972", "Ir 2.438 -1.790 8.027", "Si -0.813 -5.826 9.042", "Si 2.439 -5.906 9.042", "Si -2.457 -2.742 9.769", "Si 0.832 -2.744 9.768", "Ir -2.485 -4.985 10.787", "Ir 0.858 -4.986 10.787", "Ir -0.811 -1.313 10.780", "Ir 2.436 -1.262 10.798", "Si -0.813 -3.553 11.776", "Si 2.425 -3.511 17.313", "Si -2.438 -0.396 12.550", "Si 0.813 -0.396 12.550", "Ir -2.438 -4.423 13.548", "Ir 0.813 -4.423 13.548", "Ir -0.813 -1.847 13.564", "Ir 2.438 -1.847 13.564", "Si -0.813 -5.875 14.561", "Si 2.438 -5.875 14.561", "Si -2.438 -2.740 15.321", "Si 0.813 -2.740 15.321", "Ir -2.438 -4.983 16.318", "Ir 0.813 -4.983 16.318", "Ir -0.813 -1.288 16.334", "Ir 2.438 -1.288 16.334", "Si -0.817 -3.563 17.337", "Si 1.436 -5.516 22.400", "Si -2.406 -0.435 18.089", "Si 0.809 -0.398 18.043", "Ir -2.602 -4.351 19.099", "Ir 0.901 -4.405 19.121", "Ir -0.701 -1.922 19.079", "Ir 2.406 -1.823 19.103", "Si -0.842 -5.759 19.911", "Si 2.405 -6.016 20.007", "Si -2.720 -2.939 21.210", "Si 1.007 -2.389 21.064", "Ir -2.781 -5.263 21.758", "Ir -0.294 -4.229 21.712", "Ir -1.032 -1.418 21.766", "Ir 2.679 -0.835 21.753"]}}, "run_times": ["r²SCAN relaxation of the crystal, in VASP (8 atoms): 1,278 s on 32 vCPUs (AMD EPYC).", "a search of cuts and their faces on the learned potential PET-MAD, 2 runs (24 atoms): 364 to 382 s each on 16 vCPUs (AMD EPYC, Intel Xeon).", "r²SCAN relaxation of a slab, in VASP, 10 runs (24 to 48 atoms): 491 to 6,371 s each on 32 vCPUs (AMD EPYC).", "r²SCAN trial of moments, in VASP, 2 runs (24 to 48 atoms): 1,018 to 3,306 s each on 32 vCPUs (AMD EPYC).", "r²SCAN relaxation of a slab, from a shake, in VASP (24 atoms): 797 s on 32 vCPUs (Intel Xeon).", "r²SCAN single point of a slab, in VASP, 7 runs (24 to 48 atoms): 245 to 4,403 s each on 32 vCPUs (AMD EPYC, Intel Xeon).", "r²SCAN single point of the closed cell, in VASP (24 atoms): 353 s on 32 vCPUs (AMD EPYC).", "r²SCAN single point of a partly opened cut, in VASP, 11 runs (24 atoms): 339 to 610 s each on 32 vCPUs (AMD EPYC, Intel Xeon).", "PBEsol relaxation of the crystal, in VASP (8 atoms): 227 s on 32 vCPUs (AMD EPYC).", "PBEsol single point of the closed cell, in VASP (24 atoms): 210 s on 32 vCPUs (AMD EPYC).", "PBEsol single point of a slab, in VASP, 4 runs (24 to 48 atoms): 206 to 1,827 s each on 32 vCPUs (AMD EPYC, Intel Xeon).", "PBEsol single point of a partly opened cut, in VASP (24 atoms): 288 s on 32 vCPUs (AMD EPYC).", "RPBE relaxation of the crystal, in VASP (8 atoms): 196 s on 32 vCPUs (AMD EPYC).", "RPBE single point of the closed cell, in VASP (24 atoms): 166 s on 32 vCPUs (Intel Xeon).", "RPBE single point of a slab, in VASP, 4 runs (24 to 48 atoms): 204 to 2,233 s each on 32 vCPUs (AMD EPYC, Intel Xeon).", "RPBE single point of a partly opened cut, in VASP (24 atoms): 262 s on 32 vCPUs (AMD EPYC).", "r²SCAN+rVV10 single point of the closed cell, in VASP (24 atoms): 246 s on 32 vCPUs (Intel Xeon).", "r²SCAN+rVV10 single point of a slab, in VASP, 4 runs (24 to 48 atoms): 566 to 4,679 s each on 32 vCPUs (AMD EPYC, Intel Xeon).", "r²SCAN+rVV10 single point of a partly opened cut, in VASP (24 atoms): 608 s on 32 vCPUs (AMD EPYC).", "a search of faces in a wider cell on the learned potential PET-MAD, 7 runs (48 atoms): 535 to 1,840 s each on 16 vCPUs (AMD EPYC).", "r²SCAN phonons and stiffness of the unstrained crystal, in VASP (32 atoms): 8,382 s on 32 vCPUs (AMD EPYC)."]}